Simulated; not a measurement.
{"formula": "Ti3Rh2IrGa3", "space_group": "P-62m", "property": "electric field gradients and quadrupole couplings", "method": {"name": "r²SCAN", "program": "dft", "known_error": "These runs use the DFT code's usual PAW data, as the ground state did."}, "notes": ["The gradients are for atoms at rest. Vzz is the tensor's principal value of largest size. A coupling is the size of eQVzz/h, for the isotope's tabulated quadrupole moment Q (Stone, IAEA, INDC(NDS)-0833, 2021).", "Spin–orbit coupling is left out, which can move the gradients at and beside Ir. In our tests it moved some heavy elements' by next to nothing, and Bi's in Bi₂Se₃ by over half.", "The gradients are those of the magnetic state, whose order, uneven filling of the orbitals or slight distortion can give a site a gradient or an asymmetry that the structure's symmetry forbids. Where it makes a site's atoms differ, the largest is given. An NQR line leaves out the hyperfine field of that order, which would split it.", "The remaining notes are on the crystal's structure and ground state.", "r²SCAN can give a metal moments that are too large, or that the real one lacks, and can choose the wrong order."], "caution": "Some of these results are doubtful; see the notes after them.", "values": {"sites": {"Ti": {"Vzz_1e21_V_per_m2": -3.41, "asymmetry": 0.45, "isotope": "49Ti", "quadrupole_coupling_size_MHz": 20.4, "highest_NQR_line_MHz": 4.28}, "Rh": {"Vzz_1e21_V_per_m2": 3.02, "asymmetry": 0.02}, "Ir": {"Vzz_1e21_V_per_m2": 11.5, "asymmetry": 0.04, "Vzz_axis": "along c (towards a neighbouring Ir)", "isotope": "191Ir", "quadrupole_coupling_size_MHz": 228, "highest_NQR_line_MHz": 114}, "Ga": {"Vzz_1e21_V_per_m2": 4.24, "asymmetry": 0.54, "isotope": "69Ga", "quadrupole_coupling_size_MHz": 17.5, "highest_NQR_line_MHz": 9.19}}}, "structure": {"cell": {"a": 7.313, "c": 2.901}, "sites": [["Ti", "3f", 0.2996, 0, 0], ["Rh", "2c", "1/3", "2/3", 0], ["Ir", "1b", 0, 0, 0.5], ["Ga", "3g", 0.6328, 0, 0.5]], "relaxed_in": "r²SCAN", "starting_structure": "a calculated one from the Alexandria database"}, "ground_state": {"method": "r²SCAN", "program": "dft", "energy_above_hull_meV_per_atom": 109, "magnetic_order": "ferrimagnetic", "kind_of_order_is_decided_in_this_method": false}, "notes_on_the_results": {"notes": ["By Löwdin's projections in the DFT code, Ir's d orbitals hold 7.94 electrons, and dxy + dx²−y² − (dxz + dyz)/2 − dz² is +0.04, with z along the axis of Vzz. These counts move charge from anions to cations, so they compare only between sites with like neighbours, and to about 0.03 electron. A positive imbalance makes Vzz more positive, but uneven p orbitals, which aren't counted, often outweigh it.", "The gradient at Ir is less sure than the known error says.", "At Ti, Rh and Ga, a coarser mesh of k-points may change the gradient by up to a quarter, or by 0.04 × 10²¹ V/m² where it is small.", "The remaining notes are on the crystal's structure and ground state.", "The magnetic order is undecided, since the lowest states are too close to rank with confidence."]}, "run_times": {"this_property": ["r²SCAN single point with electric field gradients (9 atoms, 3,072 k-points, spin-polarised): 2.6 min on 16 vCPUs (Intel Xeon).", "r²SCAN single point with electric field gradients on a coarser k-mesh as a check (9 atoms, 1,440 k-points, spin-polarised): 78 s on 16 vCPUs (Intel Xeon).", "r²SCAN single point (9 atoms, 960 k-points, spin-polarised): 84 s on 16 vCPUs (Intel Xeon).", "Together these used 85 vCPU-minutes."]}}